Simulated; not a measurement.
{"formula": "MgFe2NiC", "space_group": "P4/mmm", "property": "orbital make-up of the electronic states", "method": {"name": "r²SCAN, with Löwdin's projections of the states", "program": "our DFT code", "known_error": "In our tests on 61 crystals, our DFT code and VASP agreed within 0.05 eV on a centre and 1 point on a share nine times in ten, but another choice of orbitals often changes a share by 10 to 60% of itself, and typically moves a centre by 0.1 eV, or by 0.3 for an early metal's d and 0.7 for a metal's p."}, "notes": ["Our DFT code projects the states on free atoms' orbitals, made orthogonal by Löwdin's method, and our own script averages over energy, so counts and shares are approximate.", "A shell's centre is the mean energy of the middle 80% of its filled states, over all its element's atoms, and its marks are the means around their 10% and 90% points. Its count includes its share of the bonds, so a formally empty shell has one too.", "Energies are from the Fermi level, and states are counted down to −12 eV, or −17 for C 2p. A shell may have gaps between its marks, so its centre is a mean and needn't be a level. Weight in a distant band can pull a mark far out, and the centre too.", "Densities of states are of both spins, and are converged to about 5%, except beside narrow peaks and in dips. Those at the Fermi level are averaged over about 0.1 eV, so beside a steep edge they take in its tail.", "The rest of the states lies in shells that aren't named, such as most elements' outer s, or in no orbital, as between the atoms. Most metals' empty p shells aren't projected on, so their neighbours' counts and shares take in part of that weight.", "The remaining notes are on the crystal's structure and ground state.", "r²SCAN puts the magnetic metals Cr, Fe and Co too low in energy beside many of their compounds, so one that has been made can seem unstable, most of all where that element is among its competing phases.", "r²SCAN can give a metal moments that are too large, or that the real one lacks, and can choose the wrong order."], "caution": "The crystal's structure or ground state is in some doubt; see the notes after the results.", "values": {"filled_shells": {"Fe 3d": {"electrons_per_atom": 6.7, "centre_eV": -2.61, "lower_mark_eV": -4.9, "upper_mark_eV": -0.6}, "Ni 3d": {"electrons_per_atom": 8.8, "centre_eV": -2.03, "lower_mark_eV": -4.0, "upper_mark_eV": -0.8}, "C 2p": {"electrons_per_atom": 3.7, "centre_eV": -5.18, "lower_mark_eV": -6.9, "upper_mark_eV": -1.9}}, "states_at_the_fermi_level_per_eV_per_atom": 0.39, "mean_states_per_eV_per_atom_in_ranges_from_the_fermi_level": {"−1.5 to 0 eV": 0.98, "−0.3 to 0 eV": 0.62, "0 to 0.3 eV": 0.53, "0 to 1.5 eV": 0.47}, "shares_at_the_fermi_level_percent": {"Fe 3d": 59, "Ni 3d": 22, "C 2p": 7, "the rest": 13}, "states_at_the_fermi_level_per_eV_per_atom_of_its_element": {"Fe 3d": 0.58, "Ni 3d": 0.43, "C 2p": 0.13}}, "structure": {"cell": {"a": 3.857, "c": 3.859}, "sites": [["Mg", "1a", 0, 0, 0], ["Fe", "2e", 0, 0.5, 0.5], ["Ni", "1c", 0.5, 0.5, 0], ["C", "1d", 0.5, 0.5, 0.5]], "relaxed_in": "r²SCAN", "starting_structure": "a calculated one from the Alexandria database"}, "ground_state": {"method": "r²SCAN", "program": "our DFT code", "energy_above_hull_meV_per_atom": 122, "magnetic_order": "antiferromagnetic"}, "notes_on_the_results": {"notes": ["Within 1.5 eV of the Fermi level the density of states, per eV and atom and averaged over about 0.1 eV, is highest (1.80) at the lower end of that range. Within 1.5 eV of the Fermi level it is lowest (0.12) at +0.85 eV.", "The remaining notes are on the crystal's structure and ground state.", "In its magnetic order, a distortion strains the crystal by up to 2.6%, which is averaged out in the structure that is given."]}, "run_times": {"this_property": ["Our DFT code, r²SCAN single point with density of states (10 atoms, 441 k-points, 2,652-point k-mesh for the density of states, spin-polarised): 57 s on 16 vCPUs (AMD EPYC)."]}}